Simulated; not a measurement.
{"formula": "Fe2VSn", "space_group": "Fm-3m", "property": "phonon-limited electrical resistivity", "method": {"name": "An attempt at harmonic phonons and their coupling to each spin's electrons by linear response in PBEsol, without spin–orbit coupling, and then at the Boltzmann equation with the spins held as they came out, whose result our own script scales to the converged plasma energies", "program": "dft"}, "notes": ["Magnons and disorder of the spins are left out. They add to the resistivity and mix the two spins' currents, the more so the nearer the ordering temperature is, which isn't calculated here.", "These numbers are for spins that are held in order, which can itself make directions differ. If the real crystal orders only below 300 K, or not at all, then at 300 K its current isn't polarised, and any disordered moments may scatter more than the phonons do.", "It's in PBEsol since we don't run r²SCAN's linear response on magnets.", "The remaining notes are on the crystal's structure and ground state.", "r²SCAN puts the magnetic metals Cr, Fe and Co too low in energy beside many of their compounds, so one that has been made can seem unstable, most of all where that element is among its competing phases. r²SCAN puts grey tin, the reference for Sn, about 0.1 eV per atom too far below white tin, the metal (against the real difference in Mehl et al., arXiv:2010.07168). So a metal's formation energy can be about 0.1 eV too high for each Sn atom, as our fit to measured intermetallics also finds, with a wide scatter. That changes its energy above the hull only where elemental Sn is a competing phase.", "r²SCAN can give a metal moments that are too large, or that the real one lacks, and can choose the wrong order."], "caution": "Some of these results are doubtful; see the notes after them.", "values": {"resistivity_300K_microohm_cm": null}, "structure": {"cell": {"a": 6.038}, "sites": [["Fe", "8c", 0.25, 0.25, 0.25], ["V", "4a", 0, 0, 0], ["Sn", "4b", 0.5, 0.5, 0.5]], "relaxed_in": "r²SCAN", "starting_structure": "a measured one from the Crystallography Open Database"}, "ground_state": {"method": "r²SCAN", "program": "dft", "energy_above_hull_meV_per_atom": 142, "magnetic_order": "antiferromagnetic"}, "notes_on_the_results": {"notes": ["No value is given. PBEsol loses or turns 44% of its moments, so the response would be of another state than the ground state's. Either state may be the real one.", "The run's numbers follow all the same. They may be far off.", "The DFT code relaxed the crystal again in PBEsol, starting from the ground state's magnetic order, where its volume is 5.5% smaller. The moments within its atoms' spheres are 44% below the ground state's. Linear response gave its harmonic phonons and their coupling to each spin's electrons, on a mesh that stands for a supercell 12 Å wide.", "With the spins held as they came out, the Boltzmann equation gives a perfect crystal 45.4 μΩ cm from phonons at 300 K, as the inverse of its mean conductivity. It is 35.2 in the plane of a and b, and 109 along c. The mean free path, weighted by the current, is 3.76 nm.", "Carriers, in PBEsol: those of each spin have a plasma energy of 2.19 eV and 0.26 states per eV per atom, with λ = 0.35 and λ_tr = 0.40. λ_tr counts each collision by how much it turns the current.", "The two spins conduct alike along every direction, so the current isn't polarised.", "By Drude's formula, the resistivity is scaled from the plasma energies on the Fermi surface's mesh to the converged ones. On half as many points along each axis of that mesh, it differs by up to 6%. For any spin that carries much of the current, the full mesh's density of states is within 3% of the converged one. The phonons' own mesh wasn't refined. At q = (0.49, 0.49, 0), q = (0.49, 0.49, 0.51), q = (0.99, 0, 0) and q = (0.99, 0, 0.51) in the reciprocal axes of the cell that is given, where a distortion would double the magnetic cell, the phonons are merely interpolated, so an instability there could be missed.", "The remaining notes are on the crystal's structure and ground state.", "In its magnetic order, a distortion strains the crystal by up to 1.8%, which is averaged out in the structure that is given."], "on_the_method": {"known_error": "It leaves out magnons and disorder of the spins, and in our tests it gave 0.24 to 0.79 times the measured resistivities of seven magnets that are ordered at 300 K, and Fe's current a polarisation of 21%, against 77% measured in a film (arXiv:2412.20531). Those runs had passed the checks that this one failed."}}, "run_times": {"this_property": ["PBEsol single point, 2 runs (8 atoms, spin-polarised): 4 s (96 k-points) and 28 s (864 k-points) on 4 vCPUs (Intel Xeon).", "PBEsol relaxation (8 atoms, 360 k-points, spin-polarised, 5 steps): 23 s on 4 vCPUs (Intel Xeon).", "PBEsol DFPT electron–phonon coupling with its ground state and Boltzmann resistivity (8 atoms, 486 k-points, 18-point q-mesh, 9,216-point fine k- and q-mesh, spin-polarised): 29 min on 60 vCPUs (Intel Xeon).", "Together these used 29 vCPU-hours."]}}